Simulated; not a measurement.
{"formula": "Ba2Ca2P2O", "space_group": "I4/mmm", "property": "quasiparticle band gap", "method": {"name": "G₀W₀ from r²SCAN, without phonons or spin–orbit coupling, but for the values that name the coupling", "program": "dft", "known_error": "In our tests on 25 oxides such as SnO₂, CaO and LaAlO₃, G₀W₀ from r²SCAN missed 12 measured band gaps by 0.4 eV on average, either way, and lay 0.3 above 13 edges of absorption."}, "notes": ["For the gap with spin–orbit coupling, each band edge is moved as the coupling moves it in r²SCAN.", "The DFT code gives the quasiparticle levels, and our own scripts extrapolate them in plane waves and k-points and interpolate them onto a denser mesh of k-points.", "Coordinates of k are in the reciprocal axes of the conventional cell."], "structure": {"cell": {"a": 4.629, "c": 16.609}, "sites": [["Ba", "4e", 0, 0, 0.1706], ["Ca", "4c", 0, 0.5, 0], ["P", "4e", 0, 0, 0.3759], ["O", "2a", 0, 0, 0]], "relaxed_in": "r²SCAN+rVV10", "starting_structure": "a calculated one, made by putting other elements into a structure from the Materials Project or the Crystallography Open Database and relaxing it with the learned potential PET-OMat"}, "values": {"band_gap_eV": 1.49, "gap_type": "direct", "valence_top_at": "zone-boundary point k = (0, 0, 1)", "conduction_bottom_at": "zone-boundary point k = (0, 0, 1)", "least_direct_gap_eV": 1.49, "numerical_error_eV": 0.06, "quasiparticle_weight_at_valence_top": 0.74, "quasiparticle_weight_at_conduction_bottom": 0.78, "gap_between_the_same_states_in_r²SCAN_eV": 0.79, "gap_between_the_same_states_with_bare_exchange_eV": 6.1, "band_gap_with_spin_orbit_eV": 1.45, "least_direct_gap_with_spin_orbit_eV": 1.45}, "ground_state": {"method": "r²SCAN+rVV10", "program": "dft", "energy_above_hull_meV_per_atom": 0, "band_gap_eV": 0.76, "magnetic_order": "none"}, "notes_on_the_results": {"notes": ["G₀W₀ starts from r²SCAN without rVV10, whose gap on this structure is 0.79 eV.", "On 72 k-points, with the screening and the empty bands cut off at 100 eV, G₀W₀'s gap is an unconverged 1.30 eV. Extrapolating the mesh, from 32 and 72 points, changes that by +0.04 eV. Extrapolating the basis, by runs with harder PAW files and cutoffs of up to 260 eV on a coarser mesh, and by a remainder that is fitted to higher cutoffs in small cells, changes it by +0.15 eV. The numerical error is about ±0.06 eV, mostly from the basis."]}, "run_times": {"this_property": ["G₀W₀@r²SCAN quasiparticle energies with their ground state, 6 runs (7 atoms): from 13 s (2×2×2 k-mesh, 432 bands, 100 eV screening cutoff) to 1.7 min (2×2×2 k-mesh, 1,722 bands, 260 eV screening cutoff) on 4 vCPUs, summing to 3.9 min.", "r²SCAN+rVV10 single point with band energies (7 atoms, 147 k-points, bands at 14 k-points): 6 s on 4 vCPUs (AMD EPYC).", "r²SCAN single point, 2 runs (7 atoms): 8 s (75 k-points) and 11 s (243 k-points) on 4 vCPUs (AMD EPYC).", "r²SCAN single point with band energies, 2 runs (7 atoms, 147 k-points): 8 s (bands at 3 k-points) and 16 s (bands at 88 k-points) on 4 vCPUs (AMD EPYC).", "r²SCAN+SOC single point with band energies (7 atoms, 100 k-points, with a search for the band edges over many further k-points): 15 s on 16 vCPUs (AMD EPYC).", "Together these used 23 vCPU-minutes."]}}